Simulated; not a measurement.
{"formula": "Li2HfN2", "space_group": "P-3m1", "property": "band gap", "method": {"name": "HSE06, without phonons or spin–orbit coupling, but for the values that name the coupling", "program": "dft", "known_error": "In our tests on 150 semiconductors to which it gave 1 to 4 eV, HSE06 missed the measured gap by 0.3 eV on average, and was up to about 1 eV too narrow in ionic ones."}, "notes": ["The change that spin–orbit coupling makes to the gap is from HSE06 made self-consistent with it."], "values": {"band_gap_eV": 2.93, "gap_type": "indirect", "valence_top_at": "Γ", "conduction_bottom_at": "L", "least_direct_gap_eV": 3.86, "least_direct_gap_at": "L", "band_gap_with_spin_orbit_eV": 2.89, "least_direct_gap_with_spin_orbit_eV": 3.77}, "structure": {"cell": {"a": 3.244, "c": 5.423}, "sites": [["Li", "2d", "1/3", "2/3", 0.3835], ["Hf", "1a", 0, 0, 0], ["N", "2d", "1/3", "2/3", 0.7784]], "relaxed_in": "r²SCAN", "starting_structure": "a calculated one from the Materials Project"}, "ground_state": {"method": "r²SCAN", "program": "dft", "energy_above_hull_meV_per_atom": 0, "band_gap_eV": 2.27, "band_gap_with_spin_orbit_eV": 2.23, "magnetic_order": "none"}, "run_times": {"this_property": ["HSE06 single point with band energies, 2 runs (5 atoms): 6 s (75 k-points, bands at 1 k-point) and 9 s (240 k-points, bands at 2 k-points) on 16 vCPUs (AMD EPYC).", "HSE06+SOC single point with band energies (5 atoms, 75 k-points, bands at 1 k-point): 25 s on 16 vCPUs (Intel Xeon).", "Together these used 11 vCPU-minutes."]}}